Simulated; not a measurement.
{"formula": "CoNbTe2", "space_group": "Cmce", "property": "one free layer's structure and bands, and the energy to peel it off the crystal", "method": {"name": "r²SCAN+rVV10", "program": "dft", "known_error": "Layers with moments or a Hubbard U are all but untested against measurement, and in our tests of r²SCAN+rVV10 on others its exfoliation energies lay within the wide scatter of measurements for three crystals and 35% under the one measurement for a fourth, and of gapless layers only graphene has been compared, whose work function it put 0.3 eV too low."}, "notes": ["The layer's values leave out spin–orbit coupling.", "The free layer keeps the order of spins that it has within the crystal, and no other was tried.", "r²SCAN can give a metal moments that the real one lacks, so the layer's may be false, and so may the bands that it has with them.", "The shortest contact between the crystal's layers is Te–Te.", "The layer was relaxed with about 14 Å of vacuum between its images, keeping its symmetry, and wasn't tested for distortions or unstable vibrations. Its cell is converged to about 0.3% by its stress, with any steps made between relaxations in fixed cells.", "The space group and the ground state are the bulk crystal's, as are the sizes of the errors in the later notes, though their warnings about the method hold for the layer too.", "The remaining notes are on the crystal's structure and ground state.", "A measured crystal that otherwise matches it is reported with a distortion to a lower symmetry, which the calculated one lacks.", "r²SCAN+rVV10 can give a metal moments that are too large, or that the real one lacks, and can choose the wrong order."], "values": {"exfoliation_energy_meV_per_Å2": 24.9, "exfoliation_energy_meV_per_atom": 77, "layer_band_gap_eV": 0.0, "layer_states_at_fermi_level_per_eV_per_atom": 0.53, "layer_work_function_eV": 4.49, "layer_magnetic_order": "antiferromagnetic", "layer_thickness_between_outermost_nuclei_Å": 4.68, "layer_strain_when_freed_percent": {"least": -0.4, "greatest": 0.1}, "layer_spacing_in_the_crystal_Å": 7.34, "shortest_contact_between_layers_Å": 3.9}, "structure": {"free_layer": {"layer_group_in_its_standard_setting": "pman", "cell": {"a": 6.297, "b": 7.829, "gamma": 90.0}, "columns": ["element", "x", "y", "height_Å", "moment_within_its_sphere_μB"], "atoms": [["Co", 0.1493, 0.5, -0.819, -1.23], ["Co", 0.3507, 0.0, -0.819, 1.23], ["Co", 0.6493, 0.0, 0.819, 1.23], ["Co", 0.8507, 0.5, 0.819, -1.23], ["Nb", 0.0, 0.2063, 0.0, 0.02], ["Nb", 0.0, 0.7937, 0.0, 0.02], ["Nb", 0.5, 0.2937, 0.0, -0.02], ["Nb", 0.5, 0.7063, 0.0, -0.02], ["Te", 0.25, 0.25, -2.338, 0.0], ["Te", 0.25, 0.75, -2.338, 0.0], ["Te", 0.7461, 0.0, -1.657, 0.01], ["Te", 0.7539, 0.5, -1.657, -0.01], ["Te", 0.2461, 0.5, 1.657, -0.01], ["Te", 0.2539, 0.0, 1.657, 0.01], ["Te", 0.75, 0.25, 2.338, 0.0], ["Te", 0.75, 0.75, 2.338, 0.0]], "relaxed_in": "r²SCAN+rVV10"}, "bulk_crystal": {"cell": {"a": 7.863, "b": 14.681, "c": 6.292}, "sites": [["Co", "8f", 0, 0.0576, 0.1473], ["Nb", "8d", 0.2916, 0, 0], ["Te", "8e", 0.25, 0.1598, 0.25], ["Te", "8f", 0, 0.1106, 0.7544]], "relaxed_in": "r²SCAN+rVV10", "starting_structure": "a calculated one from the Materials Project"}}, "ground_state": {"method": "r²SCAN+rVV10", "program": "dft", "energy_above_hull_meV_per_atom": 78, "magnetic_order": "antiferromagnetic"}, "notes_on_the_results": {"notes": ["The remaining notes are on the crystal's structure and ground state.", "The crystal lies 78 meV per atom above another structure of this formula, one built by analogy with a form of CoTaTe₂, in space group P3m1."]}, "run_times": {"this_property": ["r²SCAN+rVV10 single point, 10 runs (16 atoms, spin-polarised): from 35 s (63 k-points, cell with vacuum) to 2.6 min (567 k-points) on 16 vCPUs (AMD EPYC), summing to 19 min.", "r²SCAN+rVV10 relaxation in a fixed cell, 4 runs (16 atoms, 63 k-points, spin-polarised, cell with vacuum): from 45 s to 58 s (both of those: 4 steps) on 16 vCPUs (AMD EPYC), summing to 3.4 min.", "r²SCAN+rVV10 single point with band energies (16 atoms, 63 k-points, bands at 113 k-points, spin-polarised, cell with vacuum): 2.0 min on 16 vCPUs (AMD EPYC).", "Together these used 6.6 vCPU-hours."]}}